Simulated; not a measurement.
{"what": "The least recoil energy that knocks Cu off a surface, as in sputtering and in the ion step of plasma atomic layer etching", "surface": "bare Cu₂O(111)", "kick": "It's given to the Cu atom, along the outward normal.", "series": "Other records change the material, its ending, the modifier, its coverage, the kicked atoms or the angle.", "method": "Born–Oppenheimer molecular dynamics in plane-wave PAW DFT, with r²SCAN in VASP, a cutoff of 400 eV and no dipole correction. It has Γ alone, Gaussian smearing of 0.08 eV, whose free energy it follows, and the PAW files Cu and O.", "search": "The kicked atoms are given one common velocity, and the rest start still, at 0 K. Velocity Verlet moves them on VASP's forces, with no thermostat and a time step that keeps each move under about 0.1 Å. As bonds stretch, the electrons are solved again from spin-polarised starts, and a lower state is taken. A trial near the threshold then goes back to about where that state became the lower. The energy that it still gains is added to the outward motion of the kicked atoms and their ligands. A trial ends once the leading atom has turned back, or has come clear, with whatever it carries, by 2.5 Å more than the covalent radii's sum and at least 4 Å, or by 0.8 Å less once it's over the whole slab and pulled by under 0.2 eV/Å. One that does neither in 1.6 ps or 700 steps, or that nears the slab's next image, counts as not leaving. One that is clear counts as leaving if it has energy to spare. That is its kinetic energy along the normal, less the binding that remains and the numerical drift of the total energy, of which a hot molecule, or one with atoms that weren't kicked, is charged only its rise's share. The binding comes from the slab and the fragment calculated apart, each neutral and as it stands. Kicks are tried until one that takes it off and one that doesn't lie within 6%. That assumes that a stronger kick never does less, which can fail where the atom runs into others or can take them with it. Where that seemed likely, a weaker kick was tried too.", "limits": "This is one site and one direction, and counts only the first flight. What leaves is taken to be neutral, and the electrons stay in their lowest state that was found. Their total spin is free to change, which a real flight may be too quick for, and would then cost more. There are no vibrations, which would spread the threshold, and no spin–orbit coupling, which would lower it for a heavy open-shell atom. It isn't the ion energy at which sputtering begins, since an ion passes on only part of its energy, and that has to be turned outwards.", "check_against_measurements": "Three thresholds in r²SCAN were checked against electron-beam damage. A threshold's largest part is the energy to free an atom, which was checked by 24 elements' cohesive energies, without zero-point or spin–orbit terms. In r²SCAN those are a mean of 0.36 eV (6%) off, and the differences between elements 0.51 eV (25%), of which 94% have the right sign. The three thresholds meet the marks that were set beforehand, and those differences miss theirs, of 20%. Neither check has a surface of this sort, so it's unchecked.", "slab": "Cu₆₄O₃₂, over 124 Å². The slab was cut from the bulk crystal, with 4 trilayers, of which the lowest 2 are held. Its back is bare and relaxed. This is the stoichiometric face, whose singly bonded Cu have sunk sideways, 1.6 Å from their sites, and move easily. A face without them may be more stable, and wasn't tried. Its lattice is r²SCAN+rVV10's, from our DFT code. Its free atoms were relaxed in r²SCAN in VASP, to a largest force of 0.04 eV/Å.", "threshold_in_r²SCAN": {"eV": 4.35, "between_eV": [4.188, 4.418], "found": "where the spare energy vanishes, by interpolation", "the_Cu_leaves_just_above_it_as": "Cu", "ratio_to_the_frozen_removal_energy": 1.17}, "the_kicked_atoms": {"about": "In r²SCAN, before the kick. Bonds are judged by distance, up to 1.25 times the covalent radii's sum, but none is counted between a compound's cations, and only one for an H on a non-metal. Bader's charges scatter by about 0.1 e between like atoms.", "kicked_mass_Da": 63.5, "depth_of_the_Cu_under_the_highest_atom_Å": 1.23, "bonds_to_the_rest_Å": {"Cu–O": [1.91]}, "Bader_charges_e": {"the_kicked_Cu": 0.31, "mean_of_the_atoms_that_hold_it": {"O": -1.09}}, "the_slab's_gap_on_these_k_points_eV": 0.89}, "frozen_removal_energy": {"about": "The energy to take the kicked atoms far away with every atom frozen, theirs and the slab's, as single points on the r²SCAN structure. The slab and the free atoms are each neutral, and each the lowest that a few starting spins led to. The other methods start from r²SCAN's electronic states, and only rVV10 has long-range dispersion. Nothing relaxes, so it's more than a desorption energy.", "eV": {"r²SCAN": 3.72, "r²SCAN+rVV10": 3.97, "PBEsol": 3.8, "RPBE": 2.44, "HSE06": 3.52}, "the_methods": "agree that it costs energy", "spread_eV": 1.52, "spread_%_of_r²SCAN's": 40.9, "moments_in_r²SCAN_μB": {"free Cu": 1, "the slab that is left": 0.0}, "note": "A level of the slab's is partly filled, by the smearing or at only some k-points, so its moment isn't an isolated vacancy's."}, "trials_in_r²SCAN": [{"kick_eV": 4.188, "outcome": "Cu comes clear, but would fall back", "after_fs": 326, "steps_calculated": 119, "highest_rise_Å": 4.81, "spare_eV": -0.21, "gained_by_changes_of_spin_state_eV": 0.04, "drift_of_the_total_energy_%_of_the_kick": 5.1}, {"kick_eV": 4.418, "outcome": "Cu leaves", "after_fs": 241, "steps_calculated": 91, "highest_rise_Å": 4.75, "binding_that_remains_eV": 0.08, "spare_eV": 0.09, "gained_by_changes_of_spin_state_eV": 0.04, "drift_of_the_total_energy_%_of_the_kick": 4.1}, {"kick_eV": 5.508, "outcome": "Cu leaves", "after_fs": 152, "steps_calculated": 56, "highest_rise_Å": 4.54, "binding_that_remains_eV": 0.1, "spare_eV": 1.4, "gained_by_changes_of_spin_state_eV": 0.01, "drift_of_the_total_energy_%_of_the_kick": 3.4}], "the_slowest_flight_that_left": {"about": "In r²SCAN, after the kick of 4.418 eV. The rise, the kinetic energy and the pull are along the normal, for the centre of mass of the kicked atoms with any ligands that hung on them, less any that have broken away. Their moment is that within the PAW spheres, which hold only part of it.", "columns": ["fs", "rise_Å", "kinetic_energy_eV", "the_cell's_potential_energy_eV", "pull_back_eV_per_Å", "moment_μB"], "rows": [[15.23, 0.55, 4.0, 0.43, 1.17, 0.0], [31.24, 1.08, 3.38, 0.97, 1.02, 0.0], [45.57, 1.53, 2.92, 1.42, 1.26, 0.0], [63.57, 2.03, 2.3, 2.01, 1.32, 0.0], [84.57, 2.54, 1.65, 2.61, 1.34, 0.0], [108.57, 3.03, 1.08, 3.14, 1.12, 0.0], [138.57, 3.52, 0.73, 3.5, 0.6, 0.22], [174.57, 4.01, 0.5, 3.73, 0.27, 0.27], [219.57, 4.53, 0.39, 3.7, 0.1, 0.33]], "hardest_pull_eV_per_Å": 1.36, "at_a_rise_of_Å": 2.34, "as_Cu_comes_clear": {"angle_from_the_normal_deg": 24, "kinetic_energy_of_the_slab_eV": 0.5, "largest_move_of_an_atom_of_the_slab_Å": 0.55}}, "least_energy_of_a_particle_that_could_give_the_kick": {"about": "By the kinematics of one elastic head-on collision, from the r²SCAN threshold. They hold only for one direct hit from behind the atom, as by an electron that has crossed a thin foil, and aren't thresholds for a plasma's ions.", "an_ion_eV": {"He": 19.5, "Ne": 5.94, "Ar": 4.59, "Kr": 4.43, "Xe": 4.95}, "an_electron_keV": 113.0}, "tests_of_the_method": {"The frozen removal energy in r²SCAN on a shifted 2×2 mesh": {"eV": 3.73, "difference_eV": 0.01, "difference_%": 0.3}}, "structure": {"about": "In Å, with atoms counted from 0.", "cell": [[11.965, 0.0, 0.0], [-5.982, 10.362, 0.0], [0.0, 0.0, 22.6]], "symbols": ["O", "O", "O", "O", "Cu", "Cu", "Cu", "Cu", "Cu", "Cu", "Cu", "Cu", "Cu", "Cu", "Cu", "Cu", "Cu", "Cu", "Cu", "Cu", "O", "O", "O", "O", "O", "O", "O", "O", "Cu", "Cu", "Cu", "Cu", "Cu", "Cu", "Cu", "Cu", "Cu", "Cu", "Cu", "Cu", "Cu", "Cu", "Cu", "Cu", "O", "O", "O", "O", "O", "O", "O", "O", "Cu", "Cu", "Cu", "Cu", "Cu", "Cu", "Cu", "Cu", "Cu", "Cu", "Cu", "Cu", "Cu", "Cu", "Cu", "Cu", "O", "O", "O", "O", "O", "O", "O", "O", "Cu", "Cu", "Cu", "Cu", "Cu", "Cu", "Cu", "Cu", "Cu", "Cu", "Cu", "Cu", "Cu", "Cu", "Cu", "Cu", "O", "O", "O", "O"], "positions": [[3.5, 1.739, 2.0], [0.509, 6.92, 2.0], [9.482, 1.739, 2.0], [6.491, 6.92, 2.0], [-5.002, 9.865, 3.224], [-2.011, 4.684, 3.224], [0.98, 9.865, 3.224], [3.971, 4.684, 3.224], [2.124, 2.662, 2.716], [-0.867, 7.843, 2.716], [8.107, 2.662, 2.716], [5.116, 7.843, 2.716], [-1.04, 2.603, 2.627], [-4.031, 7.784, 2.627], [4.942, 2.603, 2.627], [1.951, 7.784, 2.627], [3.378, 0.077, 2.687], [0.387, 5.258, 2.687], [9.361, 0.077, 2.687], [6.369, 5.258, 2.687], [0.505, 3.472, 3.111], [-2.486, 8.653, 3.111], [6.487, 3.472, 3.111], [3.496, 8.653, 3.111], [-0.15, 0.395, 4.472], [-3.141, 5.576, 4.472], [5.833, 0.395, 4.472], [2.842, 5.576, 4.472], [0.05, 3.676, 4.914], [-2.941, 8.857, 4.914], [6.032, 3.676, 4.914], [3.041, 8.857, 4.914], [4.325, 1.218, 5.158], [1.334, 6.399, 5.158], [10.308, 1.218, 5.158], [7.316, 6.399, 5.158], [1.334, 1.229, 5.211], [-1.658, 6.41, 5.211], [7.316, 1.229, 5.211], [4.325, 6.41, 5.211], [2.772, 3.872, 5.252], [-0.219, 9.053, 5.252], [8.754, 3.872, 5.252], [5.763, 9.053, 5.252], [2.842, 2.11, 5.836], [-0.149, 7.291, 5.836], [8.824, 2.11, 5.836], [5.833, 7.291, 5.836], [-0.259, 3.754, 6.743], [-3.237, 8.935, 6.744], [5.723, 3.756, 6.742], [2.745, 8.936, 6.744], [2.714, 1.813, 7.67], [-0.138, 7.007, 7.678], [8.695, 1.814, 7.671], [5.844, 7.006, 7.678], [-1.744, 4.647, 7.386], [-4.737, 9.892, 7.29], [4.238, 4.648, 7.386], [1.244, 9.893, 7.29], [1.259, 4.695, 7.285], [-1.731, 9.809, 7.382], [7.242, 4.696, 7.284], [4.251, 9.809, 7.382], [-0.246, 2.038, 7.463], [-3.216, 7.219, 7.466], [5.736, 2.039, 7.464], [2.766, 7.22, 7.466], [11.702, 0.305, 8.119], [8.743, 5.485, 8.118], [5.719, 0.307, 8.118], [2.759, 5.486, 8.117], [2.623, 1.303, 9.476], [-0.093, 6.493, 9.484], [8.604, 1.306, 9.477], [5.887, 6.49, 9.483], [6.083, 9.283, 9.388], [8.413, 4.093, 9.387], [0.1, 9.285, 9.388], [2.436, 4.092, 9.386], [1.108, 2.212, 9.99], [-1.593, 7.488, 9.905], [7.088, 2.212, 9.99], [4.389, 7.488, 9.905], [10.102, 2.3, 9.909], [7.409, 7.399, 9.989], [4.12, 2.297, 9.911], [1.429, 7.403, 9.989], [-3.334, 9.865, 9.902], [-0.123, 4.689, 9.9], [2.648, 9.867, 9.902], [5.854, 4.687, 9.901], [-0.369, 3.041, 10.61], [-3.082, 8.222, 10.619], [5.611, 3.04, 10.613], [2.903, 8.226, 10.62]], "held_atoms": [0, 1, 2, 3, 4, 5, 6, 7, 8, 9, 10, 11, 12, 13, 14, 15, 16, 17, 18, 19, 20, 21, 22, 23, 24, 25, 26, 27, 28, 29, 30, 31, 32, 33, 34, 35, 36, 37, 38, 39, 40, 41, 42, 43, 44, 45, 46, 47], "kicked_atoms": [76], "direction_of_the_kick": [0, 0, 1], "moves_of_over_0.2_Å_by_the_end_of_the_trial_at_4.418_eV": {"O 48": [0.0, -0.2, 0.01], "Cu 57": [-0.05, -0.29, 0.47], "Cu 63": [0.09, -0.11, 0.31], "Cu 64": [0.04, -0.27, 0.06], "O 68": [0.04, -0.12, 0.33], "O 75": [0.0, 0.43, 0.1], "Cu 76": [0.46, -0.14, 4.75], "Cu 81": [0.03, 0.1, 0.17], "Cu 82": [-0.05, 0.18, -0.1], "Cu 83": [-0.15, 0.1, 0.21], "Cu 85": [0.08, 0.29, 0.15], "Cu 88": [0.33, 0.18, 0.25], "Cu 90": [-0.13, 0.06, 0.14], "Cu 91": [0.03, 0.4, -0.02], "O 93": [0.11, 0.17, 0.25], "O 94": [0.02, 0.33, -0.18], "O 95": [-0.16, 0.08, 0.21]}}, "run_times": ["r²SCAN relaxation in VASP (96 atoms): 1,807 s on 16 vCPUs (AMD EPYC).", "single point in VASP (r²SCAN), 7 runs (95 to 96 atoms): 198 to 1,271 s each on 16 vCPUs (AMD EPYC, Intel Xeon).", "single points of a free atom or molecule in VASP, in several spin states (r²SCAN) (1 atoms): 79 s on 16 vCPUs (AMD EPYC).", "a leg of a r²SCAN trajectory in VASP, 13 runs (96 atoms): 1,758 to 5,533 s each on 16 vCPUs (AMD EPYC, Intel Xeon).", "single points in VASP (r²SCAN, r²SCAN+rVV10, PBEsol, RPBE), 2 runs (95 to 96 atoms): 583 to 773 s each on 16 vCPUs (AMD EPYC, Intel Xeon).", "single points of a free atom or molecule in VASP, in several spin states (r²SCAN, r²SCAN+rVV10, PBEsol, RPBE) (1 atoms): 105 s on 16 vCPUs (AMD EPYC).", "r²SCAN single point in VASP, with Bader's charges by critic2 (96 atoms): 511 s on 16 vCPUs (AMD EPYC).", "single points in VASP (r²SCAN, HSE06), 2 runs (95 to 96 atoms): 1,438 to 1,678 s each on 16 vCPUs (AMD EPYC, Intel Xeon).", "single points of a free atom or molecule in VASP, in several spin states (r²SCAN, HSE06) (1 atoms): 116 s on 16 vCPUs (AMD EPYC)."]}